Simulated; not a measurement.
{"formula": "Y3SnTe2", "space_group": "Immm", "property": "optical response and colour of a metal", "method": {"name": "r²SCAN+rVV10", "program": "dft", "known_error": "In our tests on 21 metals, its reflectance near 633 nm missed the measured one by 4 percentage points in the median, but by 19 to 28 in copper, TiN and AuAl₂, and in an earlier test by 38 in VN."}, "notes": ["The spectrum is that of independent particles, without local fields or spin–orbit coupling. The free electrons' damping isn't calculated, but taken as 0.1 eV. The transitions between bands are smeared by 0.1 eV, and their lifetimes, which would smooth peaks and dips, are left out.", "A reflectance is a flat surface's at normal incidence, and the colour is that of its mirror reflection in daylight. They and ε are means over polarisations. The film is free-standing and has that mean ε, and the sunlight is AM1.5G. The sphere is far smaller than the wavelength, and a value for a range is a mean over photon energy.", "The lowest plasmon is taken as the first energy at which ε₁ rises through zero with an ε₂ under 2, or under 5 if that zero is sharp. The strongest peak of energy loss can lie far higher. Over 8 eV ε₁ often grazes zero, so the plasmon can be many eV wide, and another zero could have counted. Its energy hasn't been tested against measurement."], "structure": {"cell": {"a": 4.378, "b": 6.153, "c": 13.121}, "sites": [["Y", "2a", 0, 0, 0], ["Y", "4i", 0, 0, 0.342], ["Sn", "2d", 0.5, 0, 0.5], ["Te", "4j", 0.5, 0, 0.1693]], "relaxed_in": "r²SCAN+rVV10", "starting_structure": "a calculated one from the Alexandria database"}, "values": {"unscreened_plasma_energy_of_free_electrons_eV": 3.77, "least_unscreened_plasma_energy_over_polarisations_eV": 3.62, "polarisation_of_plasmon_and_onset": "none, as they are those of the mean ε", "lowest_plasmon_eV": 15.44, "interband_onset_eV": null, "reflectance_percent": {"450 nm": 35, "550 nm": 36, "633 nm": 37, "650 nm": 37}, "permittivity_at_633_nm": {"ε1": 7.1, "ε2": 11}, "interband_ε2": {"0.5 eV": 3.6, "0.75 eV": 1.9, "1 eV": 3.0, "1.25 eV": 4.7, "1.5 eV": 7.1, "2 eV": 10, "3 eV": 8.5, "5 eV": 7.8}, "colour_CIELAB": {"L*": 67, "a*": 0, "b*": 2, "C*": 2}, "sunlight_absorbed_by_an_opaque_piece_percent": 61, "daylight_through_a_10_nm_film_percent": 40, "width_of_hyperbolic_range_eV": 0.0, "absorption_of_a_small_sphere_in_water_um2_per_um3": {"400 to 700 nm": 15, "700 to 1350 nm": 9.3}, "mean_interband_ε2_from_800_to_2500_nm": 3.8}, "ground_state": {"method": "r²SCAN+rVV10", "program": "dft", "energy_above_hull_meV_per_atom": 0, "magnetic_order": "none"}, "notes_on_the_results": {"notes": ["The free electrons' plasma energy is 3.77 eV (3.6 along a, 4.0 along b and 3.7 along c). The mean ε₁ first rises through zero at 1.03 eV, but with an ε₂ of 4.4 that is too damped to count as a plasmon. With such a loss a zero counts only if its width is under a fifth of its energy, and this one's width is 0.28 eV, which depends on the assumed damping. The lowest zero that is sharp, or has little loss, is the plasmon at 15.44 eV. By axis, the lowest plasmons are: none under 8 eV (a zero at 1.00 eV is too damped) along a, none under 8 eV (a zero at 1.10 eV is too damped) along b and 1.01 eV along c.", "Up to 8 eV, the mean ε₂ of the transitions between bands has a local peak of 10 at 2.0 eV. It is already over 1 at 0.3 eV, the lowest energy that is looked at, so no onset is given. A clear window, in which it stays under 1 just above the plasmon, is looked for only where the plasmon lies under 5 eV.", "At 633 nm, depending on the polarisation, it reflects 36% along a, 36% along b and 39% along c, a contrast of 3 points.", "Between 0.5 and 5 eV, a small sphere of it in water absorbs with its most prominent peak at 0.93 eV, where its cross-section for each volume is 25 μm² per μm³ and ε is −3.5 + 2.4i for the polarisation that absorbs most. By 5 eV that cross-section has risen further, to 49. The sphere's plasmon needs ε₁ near −3.5 and a small ε₂.", "From 5.92 eV to 6.18 eV, ε₁ is negative for one polarisation and positive for another, and that is the widest of several such stretches. But to count as hyperbolic it has to be larger in size than ε₂ in both, and no such range is 0.05 eV wide. Within that stretch it comes nearest at 6.01 eV, where ε is 0.03 + 8.5i along a, −0.97 + 8.1i along b and 0.96 + 8.2i along c."]}, "run_times": {"this_property": ["r²SCAN+rVV10 single point with independent-particle optics (6 atoms, 320 k-points, 160-point k-mesh for the optics, 106 bands, k·p interpolation between the k-points): 69 s on 4 vCPUs (AMD EPYC)."]}}